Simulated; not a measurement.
{"material": "Fe(110) on KBr(110) (rock salt structure)", "family": "metal films on oxides and halides", "design": {"metal": "Fe(110)", "substrate": "KBr(110)"}, "interface": "Fe(110) on KBr(110) (rock salt structure)", "metal_structure": "bcc", "model": "A clean film on a clean face, at 0 K. It is strained to a common cell with at least six of its atoms to a layer, and never to a smaller one or a multiple of that, even where the two lattices match, so it usually meets the face at many different sites. The work of adhesion is the work to part them, or twice the metal's surface energy if that is less. The contact angle follows from it by the Young–Dupré equation.", "method": "r²SCAN+rVV10 with PAW at 450 eV, in the DFT code. The learned potential PET-MAD searched for the face's reconstruction and the film's placing, and DFT relaxed the lowest that it found, with the ceramic's lower half held and the film's outer layers rigid. There is no dipole correction. Each material's crystal and surface energy, and an insulator's band edges, were calculated once beforehand, and aren't among this design's timed runs.", "check_against_measurements": {"summary": "The work of adhesion was compared with published wetting, mostly read at second hand (Harding 1970, Ogino 1973, Li 1992, Gladkikh 2015, and others). Nearly all is of liquid drops, whose works were divided by 0.78, the median ratio of the liquids' measured tensions to the calculated surface energies. On 46 pairs, changes were 0.73 J/m² off, against 0.84 for predicting none, but changes of substrate alone were no better than predicting none, and Fe, Co and Ni on silica came out about 1 J/m² too low. So the least change is supported only for a change of metal. A single contact angle, fitted to all pairs, does better, at 0.60. Pairs that reacted in the laboratory were left out, though some are allowed here, such as Ti on MgO. The angle was not scored, and the height and the barrier are unchecked. Three pairs that were found later, on Y₂O₃ and BaTiO₃, were missed by 0.4 to 0.6 J/m², and leave those figures nearly as they are. Only 16 of the listed crystals were compared, so the rest are unchecked, as are films of Sb, Bi and compounds.", "properties": {"work of adhesion": {"bar": "missed, with an error in a change of 0.73 J/m² where at most 0.45 was allowed, and 73% of signs right where 80% were needed", "least_change_taken_as_resolved": "0.8 J/m²"}}, "failed": {"a work of adhesion's change between two substrates": "an error in a change of 0.68 J/m², against a bar of 0.45 and 0.60 for predicting no change"}}, "warnings": ["PET-MAD has no spin and distorts iron films, so this placing is little better than random. A defect left in the film can lower the work by about 0.25 J/m².", "The pair was screened for reactions by a potential with no spin, which can miss this metal's."], "work_of_adhesion_J_per_m2": 0.61, "work_to_part_J_per_m2": 0.61, "work_to_part_before_sides_relax_J_per_m2": 0.68, "work_to_part_by_PET_MAD_J_per_m2": 0.62, "given_back_as_sides_relax_J_per_m2": {"film": 0.05, "ceramic": 0.02}, "contact_angle_degrees": 142, "metal_surface_energy_J_per_m2": 2.84, "ceramic_surface_energy_mean_of_both_faces_J_per_m2": 0.32, "first_layer_above_highest_ceramic_atom_angstrom": 2.53, "first_layer_to_nearest_ceramic_atom": {"Fe–Br": {"least_angstrom": 2.6, "mean_angstrom": 3.58, "film_atoms": 16, "film_atoms_near_the_least": 4, "near_means_within_angstrom": 0.35}, "Fe–K": {"least_angstrom": 3.15, "mean_angstrom": 3.82, "film_atoms": 16, "film_atoms_near_the_least": 4, "near_means_within_angstrom": 0.35}}, "in_the_top_angstrom_of_a_cell_of_the_bare_face": "1 Br and 1 K", "area_angstrom2": 90.6, "film_principal_strains": [-0.0085, -0.0085], "angle_as_laid_between_film_shortest_in_plane_bond_and_face_shortest_repeat_degrees": 19.5, "k_mesh": [3, 2, 1], "electron_barrier_with_HSE06_edges_eV": 1.94, "ceramic_HSE06_gap_on_its_mesh_eV": 5.69, "barrier_range_over_the_middle_atoms_eV": 0.67, "barrier_definition": "The bulk's HSE06 conduction edge, lined up on the electrostatic potential at the slab's middle atoms, less the slab's r²SCAN+rVV10 Fermi level. The range is the span of those atoms' line-ups. That span is between single sites of a thin, relaxed slab, and isn't the mean's error. In 173 test designs the innermost atoms alone moved the mean by at most about 0.25 eV.", "bulk_HSE06_and_r2SCAN_edges_seconds_on_16_CPUs": 6, "crystals": ["KBr is indexed in Fm-3m, with a = 6.537 Å, as DFT relaxed it. It started from the Crystallography Open Database's entry 9008650, which PET-MAD relaxed first."], "structure_relaxed_by_PET_MAD": {"cell_angstrom": [[4.622, 6.537, 0.0], [-9.244, 6.537, 0.0], [0.0, 0.0, 26.477]], "elements": ["Br", "Br", "Br", "K", "K", "K", "Br", "Br", "Br", "K", "K", "K", "Br", "Br", "Br", "K", "K", "K", "Br", "Br", "Br", "K", "K", "K", "Fe", "Fe", "Fe", "Fe", "Fe", "Fe", "Fe", "Fe", "Fe", "Fe", "Fe", "Fe", "Fe", "Fe", "Fe", "Fe", "Fe", "Fe", "Fe", "Fe", "Fe", "Fe", "Fe", "Fe", "Fe", "Fe", "Fe", "Fe", "Fe", "Fe", "Fe", "Fe", "Fe", "Fe", "Fe", "Fe", "Fe", "Fe", "Fe", "Fe", "Fe", "Fe", "Fe", "Fe", "Fe", "Fe", "Fe", "Fe", "Fe", "Fe", "Fe", "Fe", "Fe", "Fe", "Fe", "Fe", "Fe", "Fe", "Fe", "Fe", "Fe", "Fe", "Fe", "Fe"], "positions_angstrom": [[-4.618, 9.803, 5.5], [0.005, 3.266, 5.5], [-4.618, 3.266, 5.5], [-4.625, 6.532, 5.529], [-4.625, 13.068, 5.529], [-0.003, 6.532, 5.529], [-2.311, 6.537, 7.754], [-6.933, 6.537, 7.754], [2.311, 6.537, 7.754], [-2.311, 9.805, 7.754], [2.311, 3.268, 7.754], [-2.311, 3.268, 7.754], [-4.596, 9.861, 10.095], [0.042, 3.308, 10.102], [-4.593, 3.348, 10.112], [-4.619, 6.605, 10.131], [-0.026, 0.052, 10.151], [0.001, 6.603, 10.192], [-2.404, 6.764, 12.593], [-7.147, 6.673, 12.956], [2.35, 6.632, 12.628], [-2.264, 9.917, 12.346], [-6.863, 9.948, 12.347], [-2.229, 3.433, 12.347], [-7.266, 10.404, 15.306], [-4.691, 13.27, 15.476], [-7.145, 12.842, 15.14], [-9.324, 11.636, 15.437], [-4.712, 15.726, 15.47], [-7.255, 15.353, 15.306], [-9.272, 14.1, 15.454], [-11.768, 13.646, 15.134], [-7.226, 17.717, 15.309], [-9.34, 16.542, 15.46], [-11.893, 16.146, 15.306], [-13.909, 14.904, 15.466], [-9.286, 18.972, 15.456], [-11.795, 18.535, 15.203], [-4.725, 10.808, 15.454], [-2.58, 14.523, 15.204], [-6.266, 9.173, 17.034], [-3.759, 12.099, 17.14], [-6.26, 11.642, 17.037], [-8.42, 10.486, 17.171], [-3.761, 14.552, 17.151], [-6.256, 14.066, 17.023], [-8.37, 12.914, 17.123], [-10.867, 12.459, 17.035], [-6.262, 16.526, 17.071], [-8.408, 15.374, 17.178], [-10.884, 14.885, 17.015], [-12.981, 13.725, 17.126], [-8.405, 17.83, 17.17], [-10.886, 17.354, 17.053], [-13.038, 16.197, 17.178], [-10.866, 19.803, 17.032], [-6.96, 10.306, 18.958], [-4.649, 13.574, 18.958], [-6.96, 12.757, 18.958], [-9.271, 11.94, 18.958], [-4.649, 16.026, 18.958], [-6.96, 15.209, 18.958], [-9.271, 14.392, 18.958], [-11.582, 13.574, 18.958], [-6.96, 17.66, 18.958], [-9.271, 16.843, 18.958], [-11.582, 16.026, 18.958], [-13.893, 15.209, 18.958], [-9.271, 19.294, 18.958], [-11.582, 18.477, 18.958], [-4.649, 11.123, 18.958], [-2.338, 14.392, 18.958], [-5.804, 9.489, 20.977], [-3.493, 12.757, 20.977], [-5.804, 11.94, 20.977], [-8.115, 11.123, 20.977], [-3.493, 15.208, 20.977], [-5.804, 14.392, 20.977], [-8.115, 13.574, 20.977], [-10.426, 12.757, 20.977], [-5.804, 16.843, 20.977], [-8.115, 16.026, 20.977], [-10.426, 15.208, 20.977], [-12.738, 14.392, 20.977], [-8.115, 18.477, 20.977], [-10.426, 17.66, 20.977], [-12.738, 16.843, 20.977], [-10.426, 20.111, 20.977]]}, "structure_relaxed_by_DFT": {"cell_angstrom": [[4.622, 6.537, 0.0], [-9.244, 6.537, 0.0], [0.0, 0.0, 26.477]], "elements": ["Br", "Br", "Br", "K", "K", "K", "Br", "Br", "Br", "K", "K", "K", "Br", "Br", "Br", "K", "K", "K", "Br", "Br", "Br", "K", "K", "K", "Fe", "Fe", "Fe", "Fe", "Fe", "Fe", "Fe", "Fe", "Fe", "Fe", "Fe", "Fe", "Fe", "Fe", "Fe", "Fe", "Fe", "Fe", "Fe", "Fe", "Fe", "Fe", "Fe", "Fe", "Fe", "Fe", "Fe", "Fe", "Fe", "Fe", "Fe", "Fe", "Fe", "Fe", "Fe", "Fe", "Fe", "Fe", "Fe", "Fe", "Fe", "Fe", "Fe", "Fe", "Fe", "Fe", "Fe", "Fe", "Fe", "Fe", "Fe", "Fe", "Fe", "Fe", "Fe", "Fe", "Fe", "Fe", "Fe", "Fe", "Fe", "Fe", "Fe", "Fe"], "positions_angstrom": [[-4.618, 9.803, 5.5], [0.005, 3.266, 5.5], [-4.618, 3.266, 5.5], [-4.625, 6.532, 5.529], [-4.625, 13.068, 5.529], [-0.003, 6.532, 5.529], [-2.311, 6.537, 7.754], [-6.933, 6.537, 7.754], [2.311, 6.537, 7.754], [-2.311, 9.805, 7.754], [2.311, 3.268, 7.754], [-2.311, 3.268, 7.754], [-4.613, 9.787, 10.072], [0.004, 3.229, 10.04], [-4.63, 3.271, 10.045], [-4.598, 6.526, 10.145], [0.036, -0.025, 10.156], [0.005, 6.518, 10.06], [-2.202, 6.484, 12.475], [-6.823, 6.521, 12.711], [2.262, 6.493, 12.41], [-2.288, 9.738, 12.259], [-6.954, 9.809, 12.242], [-2.315, 3.218, 12.217], [-7.121, 10.196, 15.376], [-4.808, 13.442, 15.288], [-7.094, 12.632, 14.979], [-9.4, 11.764, 15.237], [-4.784, 15.888, 15.283], [-7.101, 15.097, 15.318], [-9.411, 14.27, 15.269], [-11.758, 13.463, 15.026], [-7.123, 17.526, 15.312], [-9.417, 16.688, 15.291], [-11.731, 15.904, 15.377], [-14.027, 15.078, 15.283], [-9.407, 19.127, 15.238], [-11.731, 18.332, 15.198], [-4.797, 10.962, 15.274], [-2.524, 14.294, 15.173], [-5.939, 9.354, 17.299], [-3.633, 12.614, 17.274], [-5.962, 11.82, 17.25], [-8.271, 10.997, 17.304], [-3.625, 15.062, 17.286], [-5.949, 14.26, 17.297], [-8.25, 13.431, 17.251], [-10.575, 12.632, 17.236], [-5.947, 16.714, 17.295], [-8.26, 15.889, 17.306], [-10.56, 15.068, 17.304], [-12.868, 14.243, 17.264], [-8.262, 18.345, 17.289], [-10.58, 17.536, 17.28], [-12.89, 16.713, 17.307], [-10.574, 19.985, 17.253], [-7.118, 10.151, 19.322], [-4.806, 13.419, 19.322], [-7.118, 12.602, 19.322], [-9.428, 11.785, 19.322], [-4.806, 15.87, 19.322], [-7.118, 15.053, 19.322], [-9.428, 14.236, 19.322], [-11.74, 13.419, 19.322], [-7.118, 17.504, 19.322], [-9.428, 16.687, 19.322], [-11.74, 15.87, 19.322], [-14.051, 15.053, 19.322], [-9.428, 19.139, 19.322], [-11.74, 18.322, 19.322], [-4.806, 10.968, 19.322], [-2.495, 14.236, 19.322], [-5.962, 9.334, 21.341], [-3.651, 12.602, 21.341], [-5.962, 11.785, 21.341], [-8.273, 10.968, 21.341], [-3.651, 15.053, 21.341], [-5.962, 14.236, 21.341], [-8.273, 13.419, 21.341], [-10.584, 12.602, 21.341], [-5.962, 16.687, 21.341], [-8.273, 15.87, 21.341], [-10.584, 15.053, 21.341], [-12.895, 14.236, 21.341], [-8.273, 18.322, 21.341], [-10.584, 17.504, 21.341], [-12.895, 16.687, 21.341], [-10.584, 19.956, 21.341]]}, "notes_on_the_results": {"warnings": ["The ceramic's top, from which the height is taken, is at its highest Br, and 0.28 Å above the bare face's. Of the atoms in its outer 1 Å, 1 of 3 Br has risen by 0.28 Å. The rest have kept their heights within 0.1 Å."]}, "run_times": ["search of a film's placings with PET-MAD (88 atoms): 179 s on 16 vCPUs (AMD EPYC).", "r²SCAN+rVV10 relaxation of a slab, 6 runs (24 to 88 atoms): 19 to 928 s each on 16 vCPUs (AMD EPYC, Intel Xeon).", "r²SCAN+rVV10 levels of a slab (88 atoms): 115 s on 16 vCPUs (AMD EPYC)."]}